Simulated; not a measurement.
{"series": "dissociative adsorption, as the face changes (reaction: Ga(C₂H₅)₃(g) → Ga(C₂H₅)₂* + C₂H₅*; crystal: InAs; cover of the other sites: none)", "what_changes": "the face", "about": "These values are gathered from the members' own records, and the series may have further members that aren't given here. A pair of members is compared in the methods that have both. The methods disagree on it if two put it in opposite orders, each by more than any stated margin, and it's otherwise too close to tell if one is within that margin. Signs are counted likewise. A percentage is null where the mean size is within the margin. Agreement between methods doesn't show that they're right.", "quantities": [{"quantity": "the barrier from the lowest earlier minimum on the surface to the saddle, in eV", "methods_and_checks": ["Plane-wave PAW DFT on slabs in the DFT code, with no zero-point terms. A learned potential proposed the structures, r²SCAN+rVV10 converged them, and any other method is a single point on those. This sort of step missed our check against measurements. Against 3 measured activation energies of hydrides' and HCl's sticking on Si(001) and Ge(001), with zero-point terms added and the lowest of our mechanisms for each, r²SCAN+rVV10 was off by 0.33 eV on average (98% of their mean size), and too low in each. On the same structures the error was 0.26 eV (77%) in HSE06-D3(BJ), 0.21 eV (62%) in rev-vdW-DF2, 0.19 eV (57%) in RPBE. An apparent activation energy of sticking is only a rough measure of the saddle's energy from the gas. RPBE has no dispersion term, so can put a state that dispersion binds, as it does a large adsorbed molecule, far too high. The methods' agreement is therefore also counted without it."], "members": [{"member": "(001)-β2(2×4), at the two atoms of one dimer (bare As and bare As)", "r²SCAN+rVV10": 1.14, "HSE06-D3(BJ)": 1.22, "rev-vdW-DF2": 1.06, "RPBE": 1.19}, {"member": "(110), at two bonded surface atoms (bare In and bare As)", "note": "Its own record lists a doubt.", "r²SCAN+rVV10": 0.49, "HSE06-D3(BJ)": 0.52, "rev-vdW-DF2": 0.51, "RPBE": 0.5, "ωB97M-V": 0.48}, {"member": "(111)B-2×2, at two atoms of one trimer (bare As and bare As)", "note": "Its own record lists a doubt. ", "r²SCAN+rVV10": 1.38, "HSE06-D3(BJ)": 1.57, "rev-vdW-DF2": 1.29, "RPBE": 1.06, "ωB97M-V": 1.64}], "agreement": {"margin": 0.03, "all methods but RPBE": {"on_each_member's_sign": {"agree": 3, "disagree": 0}, "on_each_pair's_order": {"agree": 3, "disagree": 0}}, "all methods": {"on_each_member's_sign": {"agree": 3, "disagree": 0}, "on_each_pair's_order": {"agree": 2, "disagree": 1}}, "HSE06-D3(BJ) against r²SCAN+rVV10": {"on_each_member's_sign": {"agree": 3, "disagree": 0}, "on_each_pair's_order": {"agree": 3, "disagree": 0}, "mean_difference": 0.1, "mean_absolute_difference_as_percent_of_the_mean_size": 10.0, "mean_absolute_difference_in_changes_between_members_as_percent_of_their_mean_size": 18.0}, "rev-vdW-DF2 against r²SCAN+rVV10": {"on_each_member's_sign": {"agree": 3, "disagree": 0}, "on_each_pair's_order": {"agree": 3, "disagree": 0}, "mean_difference": -0.05, "mean_absolute_difference_as_percent_of_the_mean_size": 6.3, "mean_absolute_difference_in_changes_between_members_as_percent_of_their_mean_size": 12.4}, "ωB97M-V against r²SCAN+rVV10": {"on_each_member's_sign": {"agree": 2, "disagree": 0}, "on_each_pair's_order": {"agree": 1, "disagree": 0}, "mean_difference": 0.125, "mean_absolute_difference_as_percent_of_the_mean_size": 14.4, "mean_absolute_difference_in_changes_between_members_as_percent_of_their_mean_size": 30.3}, "RPBE against r²SCAN+rVV10": {"on_each_member's_sign": {"agree": 3, "disagree": 0}, "on_each_pair's_order": {"agree": 2, "disagree": 1}, "mean_difference": -0.0867, "mean_absolute_difference_as_percent_of_the_mean_size": 12.6, "mean_absolute_difference_in_changes_between_members_as_percent_of_their_mean_size": 41.6}}}, {"quantity": "the largest rise on the whole way from the reactants to the products, any desorption included, in eV", "methods_and_checks": ["Plane-wave PAW DFT on slabs in the DFT code, with no zero-point terms. A learned potential proposed the structures, r²SCAN+rVV10 converged them, and any other method is a single point on those. This sort of step missed our check against measurements. Against 3 measured activation energies of hydrides' and HCl's sticking on Si(001) and Ge(001), with zero-point terms added and the lowest of our mechanisms for each, r²SCAN+rVV10 was off by 0.33 eV on average (98% of their mean size), and too low in each. On the same structures the error was 0.26 eV (77%) in HSE06-D3(BJ), 0.21 eV (62%) in rev-vdW-DF2, 0.19 eV (57%) in RPBE. An apparent activation energy of sticking is only a rough measure of the saddle's energy from the gas. RPBE has no dispersion term, so can put a state that dispersion binds, as it does a large adsorbed molecule, far too high. The methods' agreement is therefore also counted without it."], "members": [{"member": "(001)-β2(2×4), at the two atoms of one dimer (bare As and bare As)", "r²SCAN+rVV10": 1.14, "HSE06-D3(BJ)": 1.22, "rev-vdW-DF2": 1.06, "RPBE": 1.53}, {"member": "(110), at two bonded surface atoms (bare In and bare As)", "note": "Its own record lists a doubt.", "r²SCAN+rVV10": 0.49, "HSE06-D3(BJ)": 0.52, "rev-vdW-DF2": 0.51, "RPBE": 0.66, "ωB97M-V": 0.48}, {"member": "(111)B-2×2, at two atoms of one trimer (bare As and bare As)", "note": "Its own record lists a doubt. ", "r²SCAN+rVV10": 1.38, "HSE06-D3(BJ)": 1.57, "rev-vdW-DF2": 1.29, "RPBE": 1.44, "ωB97M-V": 1.64}], "agreement": {"margin": 0.03, "all methods but RPBE": {"on_each_member's_sign": {"agree": 3, "disagree": 0}, "on_each_pair's_order": {"agree": 3, "disagree": 0}}, "all methods": {"on_each_member's_sign": {"agree": 3, "disagree": 0}, "on_each_pair's_order": {"agree": 2, "disagree": 1}}, "HSE06-D3(BJ) against r²SCAN+rVV10": {"on_each_member's_sign": {"agree": 3, "disagree": 0}, "on_each_pair's_order": {"agree": 3, "disagree": 0}, "mean_difference": 0.1, "mean_absolute_difference_as_percent_of_the_mean_size": 10.0, "mean_absolute_difference_in_changes_between_members_as_percent_of_their_mean_size": 18.0}, "rev-vdW-DF2 against r²SCAN+rVV10": {"on_each_member's_sign": {"agree": 3, "disagree": 0}, "on_each_pair's_order": {"agree": 3, "disagree": 0}, "mean_difference": -0.05, "mean_absolute_difference_as_percent_of_the_mean_size": 6.3, "mean_absolute_difference_in_changes_between_members_as_percent_of_their_mean_size": 12.4}, "ωB97M-V against r²SCAN+rVV10": {"on_each_member's_sign": {"agree": 2, "disagree": 0}, "on_each_pair's_order": {"agree": 1, "disagree": 0}, "mean_difference": 0.125, "mean_absolute_difference_as_percent_of_the_mean_size": 14.4, "mean_absolute_difference_in_changes_between_members_as_percent_of_their_mean_size": 30.3}, "RPBE against r²SCAN+rVV10": {"on_each_member's_sign": {"agree": 3, "disagree": 0}, "on_each_pair's_order": {"agree": 2, "disagree": 1}, "mean_difference": 0.207, "mean_absolute_difference_as_percent_of_the_mean_size": 20.6, "mean_absolute_difference_in_changes_between_members_as_percent_of_their_mean_size": 37.1}}}, {"quantity": "the saddle's energy from the gas, in eV", "methods_and_checks": ["Plane-wave PAW DFT on slabs in the DFT code, with no zero-point terms. A learned potential proposed the structures, r²SCAN+rVV10 converged them, and any other method is a single point on those. This sort of step missed our check against measurements. Against 3 measured activation energies of hydrides' and HCl's sticking on Si(001) and Ge(001), with zero-point terms added and the lowest of our mechanisms for each, r²SCAN+rVV10 was off by 0.33 eV on average (98% of their mean size), and too low in each. On the same structures the error was 0.26 eV (77%) in HSE06-D3(BJ), 0.21 eV (62%) in rev-vdW-DF2, 0.19 eV (57%) in RPBE. An apparent activation energy of sticking is only a rough measure of the saddle's energy from the gas. RPBE has no dispersion term, so can put a state that dispersion binds, as it does a large adsorbed molecule, far too high. The methods' agreement is therefore also counted without it."], "members": [{"member": "(001)-β2(2×4), at the two atoms of one dimer (bare As and bare As)", "r²SCAN+rVV10": 0.12, "HSE06-D3(BJ)": 0.02, "rev-vdW-DF2": 0.26, "RPBE": 1.53}, {"member": "(110), at two bonded surface atoms (bare In and bare As)", "note": "Its own record lists a doubt.", "r²SCAN+rVV10": -0.87, "HSE06-D3(BJ)": -1.02, "rev-vdW-DF2": -0.58, "RPBE": 0.66, "ωB97M-V": -0.88}, {"member": "(111)B-2×2, at two atoms of one trimer (bare As and bare As)", "note": "Its own record lists a doubt. ", "r²SCAN+rVV10": 0.48, "HSE06-D3(BJ)": 0.44, "rev-vdW-DF2": 0.5, "RPBE": 1.44, "ωB97M-V": 0.68}], "agreement": {"margin": 0.03, "all methods but RPBE": {"on_each_member's_sign": {"agree": 2, "disagree": 0, "too_close_to_tell": 1}, "on_each_pair's_order": {"agree": 3, "disagree": 0}}, "all methods": {"on_each_member's_sign": {"agree": 1, "disagree": 1, "too_close_to_tell": 1}, "on_each_pair's_order": {"agree": 2, "disagree": 1}}, "HSE06-D3(BJ) against r²SCAN+rVV10": {"on_each_member's_sign": {"agree": 2, "disagree": 0, "too_close_to_tell": 1}, "on_each_pair's_order": {"agree": 3, "disagree": 0}, "mean_difference": -0.0967, "mean_absolute_difference_as_percent_of_the_mean_size": 19.7, "mean_absolute_difference_in_changes_between_members_as_percent_of_their_mean_size": 8.1}, "rev-vdW-DF2 against r²SCAN+rVV10": {"on_each_member's_sign": {"agree": 3, "disagree": 0}, "on_each_pair's_order": {"agree": 3, "disagree": 0}, "mean_difference": 0.15, "mean_absolute_difference_as_percent_of_the_mean_size": 30.6, "mean_absolute_difference_in_changes_between_members_as_percent_of_their_mean_size": 20.0}, "ωB97M-V against r²SCAN+rVV10": {"on_each_member's_sign": {"agree": 2, "disagree": 0}, "on_each_pair's_order": {"agree": 1, "disagree": 0}, "mean_difference": 0.095, "mean_absolute_difference_as_percent_of_the_mean_size": 15.6, "mean_absolute_difference_in_changes_between_members_as_percent_of_their_mean_size": 15.6}, "RPBE against r²SCAN+rVV10": {"on_each_member's_sign": {"agree": 2, "disagree": 1}, "on_each_pair's_order": {"agree": 2, "disagree": 1}, "mean_difference": 1.3, "mean_absolute_difference_as_percent_of_the_mean_size": 265.3, "mean_absolute_difference_in_changes_between_members_as_percent_of_their_mean_size": 42.2}}}, {"quantity": "the adsorption energy, in eV", "methods_and_checks": ["Plane-wave PAW DFT on slabs in the DFT code, with no zero-point terms. A learned potential proposed the structures, r²SCAN+rVV10 converged them, and any other method is a single point on those. This sort of step missed our check against measurements. Against 3 measured activation energies of hydrides' and HCl's sticking on Si(001) and Ge(001), with zero-point terms added and the lowest of our mechanisms for each, r²SCAN+rVV10 was off by 0.33 eV on average (98% of their mean size), and too low in each. On the same structures the error was 0.26 eV (77%) in HSE06-D3(BJ), 0.21 eV (62%) in rev-vdW-DF2, 0.19 eV (57%) in RPBE. An apparent activation energy of sticking is only a rough measure of the saddle's energy from the gas. RPBE has no dispersion term, so can put a state that dispersion binds, as it does a large adsorbed molecule, far too high. The methods' agreement is therefore also counted without it."], "members": [{"member": "(001)-β2(2×4), at the two atoms of one dimer (bare As and bare As)", "r²SCAN+rVV10": -1.02, "HSE06-D3(BJ)": -1.2, "rev-vdW-DF2": -0.8, "RPBE": 0.34}, {"member": "(110), at two bonded surface atoms (bare In and bare As)", "note": "Its own record lists a doubt.", "r²SCAN+rVV10": -1.36, "HSE06-D3(BJ)": -1.54, "rev-vdW-DF2": -1.09, "RPBE": 0.16, "ωB97M-V": -1.36}, {"member": "(111)B-2×2, at two atoms of one trimer (bare As and bare As)", "note": "Its own record lists a doubt. ", "r²SCAN+rVV10": -0.89, "HSE06-D3(BJ)": -1.13, "rev-vdW-DF2": -0.79, "RPBE": 0.38, "ωB97M-V": -0.96}], "agreement": {"margin": 0.03, "all methods but RPBE": {"on_each_member's_sign": {"agree": 3, "disagree": 0}, "on_each_pair's_order": {"agree": 2, "disagree": 0, "too_close_to_tell": 1}}, "all methods": {"on_each_member's_sign": {"agree": 0, "disagree": 3}, "on_each_pair's_order": {"agree": 2, "disagree": 0, "too_close_to_tell": 1}}, "HSE06-D3(BJ) against r²SCAN+rVV10": {"on_each_member's_sign": {"agree": 3, "disagree": 0}, "on_each_pair's_order": {"agree": 3, "disagree": 0}, "mean_difference": -0.2, "mean_absolute_difference_as_percent_of_the_mean_size": 18.3, "mean_absolute_difference_in_changes_between_members_as_percent_of_their_mean_size": 12.8}, "rev-vdW-DF2 against r²SCAN+rVV10": {"on_each_member's_sign": {"agree": 3, "disagree": 0}, "on_each_pair's_order": {"agree": 2, "disagree": 0, "too_close_to_tell": 1}, "mean_difference": 0.197, "mean_absolute_difference_as_percent_of_the_mean_size": 18.0, "mean_absolute_difference_in_changes_between_members_as_percent_of_their_mean_size": 36.2}, "ωB97M-V against r²SCAN+rVV10": {"on_each_member's_sign": {"agree": 2, "disagree": 0}, "on_each_pair's_order": {"agree": 1, "disagree": 0}, "mean_difference": -0.035, "mean_absolute_difference_as_percent_of_the_mean_size": 3.1, "mean_absolute_difference_in_changes_between_members_as_percent_of_their_mean_size": 14.9}, "RPBE against r²SCAN+rVV10": {"on_each_member's_sign": {"agree": 0, "disagree": 3}, "on_each_pair's_order": {"agree": 3, "disagree": 0}, "mean_difference": 1.38, "mean_absolute_difference_as_percent_of_the_mean_size": 126.9, "mean_absolute_difference_in_changes_between_members_as_percent_of_their_mean_size": 53.2}}}, {"quantity": "the reaction energy, in eV", "methods_and_checks": ["Plane-wave PAW DFT on slabs in the DFT code, with no zero-point terms. A learned potential proposed the structures, r²SCAN+rVV10 converged them, and any other method is a single point on those. This sort of step missed our check against measurements. Against 3 measured activation energies of hydrides' and HCl's sticking on Si(001) and Ge(001), with zero-point terms added and the lowest of our mechanisms for each, r²SCAN+rVV10 was off by 0.33 eV on average (98% of their mean size), and too low in each. On the same structures the error was 0.26 eV (77%) in HSE06-D3(BJ), 0.21 eV (62%) in rev-vdW-DF2, 0.19 eV (57%) in RPBE. An apparent activation energy of sticking is only a rough measure of the saddle's energy from the gas. RPBE has no dispersion term, so can put a state that dispersion binds, as it does a large adsorbed molecule, far too high. The methods' agreement is therefore also counted without it."], "members": [{"member": "(001)-β2(2×4), at the two atoms of one dimer (bare As and bare As)", "r²SCAN+rVV10": -1.76, "HSE06-D3(BJ)": -1.99, "rev-vdW-DF2": -1.42, "RPBE": -0.24}, {"member": "(110), at two bonded surface atoms (bare In and bare As)", "note": "Its own record lists a doubt.", "r²SCAN+rVV10": -1.38, "HSE06-D3(BJ)": -1.64, "rev-vdW-DF2": -1.12, "RPBE": 0.12, "ωB97M-V": -1.48}, {"member": "(111)B-2×2, at two atoms of one trimer (bare As and bare As)", "note": "Its own record lists a doubt. ", "r²SCAN+rVV10": -1.4, "HSE06-D3(BJ)": -1.7, "rev-vdW-DF2": -1.18, "RPBE": 0.01, "ωB97M-V": -1.49}], "agreement": {"margin": 0.03, "all methods but RPBE": {"on_each_member's_sign": {"agree": 3, "disagree": 0}, "on_each_pair's_order": {"agree": 2, "disagree": 0, "too_close_to_tell": 1}}, "all methods": {"on_each_member's_sign": {"agree": 1, "disagree": 1, "too_close_to_tell": 1}, "on_each_pair's_order": {"agree": 2, "disagree": 0, "too_close_to_tell": 1}}, "HSE06-D3(BJ) against r²SCAN+rVV10": {"on_each_member's_sign": {"agree": 3, "disagree": 0}, "on_each_pair's_order": {"agree": 2, "disagree": 0, "too_close_to_tell": 1}, "mean_difference": -0.263, "mean_absolute_difference_as_percent_of_the_mean_size": 17.4, "mean_absolute_difference_in_changes_between_members_as_percent_of_their_mean_size": 18.4}, "rev-vdW-DF2 against r²SCAN+rVV10": {"on_each_member's_sign": {"agree": 3, "disagree": 0}, "on_each_pair's_order": {"agree": 2, "disagree": 0, "too_close_to_tell": 1}, "mean_difference": 0.273, "mean_absolute_difference_as_percent_of_the_mean_size": 18.1, "mean_absolute_difference_in_changes_between_members_as_percent_of_their_mean_size": 31.6}, "ωB97M-V against r²SCAN+rVV10": {"on_each_member's_sign": {"agree": 2, "disagree": 0}, "on_each_pair's_order": {"agree": 0, "disagree": 0, "too_close_to_tell": 1}, "mean_difference": -0.095, "mean_absolute_difference_as_percent_of_the_mean_size": 6.8, "mean_absolute_difference_in_changes_between_members_as_percent_of_their_mean_size": null}, "RPBE against r²SCAN+rVV10": {"on_each_member's_sign": {"agree": 1, "disagree": 1, "too_close_to_tell": 1}, "on_each_pair's_order": {"agree": 2, "disagree": 0, "too_close_to_tell": 1}, "mean_difference": 1.48, "mean_absolute_difference_as_percent_of_the_mean_size": 97.6, "mean_absolute_difference_in_changes_between_members_as_percent_of_their_mean_size": 28.9}}}]}